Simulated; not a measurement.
{"formula": "Ca6N3HBr2", "space_group": "P-3m1", "property": "band gap", "method": {"name": "HSE06, without phonons or spin–orbit coupling, but for the values that name the coupling", "program": "dft", "known_error": "In our tests on 150 semiconductors to which it gave 1 to 4 eV, HSE06 missed the measured gap by 0.3 eV on average, and was up to about 1 eV too narrow in ionic ones."}, "values": {"band_gap_eV": 3.31, "gap_type": "direct", "valence_top_at": "L", "conduction_bottom_at": "L", "least_direct_gap_eV": 3.31, "band_gap_with_spin_orbit_eV": 3.31}, "structure": {"cell": {"a": 3.659, "c": 19.532}, "sites": [["Ca", "2c", 0, 0, 0.2908], ["Ca", "2d", "1/3", "2/3", 0.0625], ["Ca", "2d", "1/3", "2/3", 0.5843], ["N", "1a", 0, 0, 0], ["N", "2d", "1/3", "2/3", 0.3531], ["H", "1b", 0, 0, 0.5], ["Br", "2d", "1/3", "2/3", 0.8234]], "relaxed_in": "r²SCAN", "starting_structure": "a calculated one, made by putting other elements into a structure from the Materials Project or the Crystallography Open Database and relaxing it with the learned potential PET-OMat"}, "ground_state": {"method": "r²SCAN", "program": "dft", "energy_above_hull_meV_per_atom": 6, "band_gap_eV": 2.67, "magnetic_order": "none"}, "notes_on_the_results": {"notes": ["Spin–orbit coupling doesn't change the gap in r²SCAN on this structure, and so is taken not to change HSE06's."]}, "run_times": {"this_property": ["HSE06 single point with band energies (12 atoms, 98 k-points, bands at 4 k-points): 21 s on 16 vCPUs (AMD EPYC).", "r²SCAN+SOC single point with band energies (12 atoms, 98 k-points, with a search for the band edges over many further k-points): 10 s on 16 vCPUs (AMD EPYC).", "Together these used 8.3 vCPU-minutes.", "Of these, the runs added for a study of the band edges with spin–orbit coupling (methods run: r²SCAN+SOC) used 2.7 vCPU-minutes.", "A calculation may also rest on runs that weren't added for it."]}}